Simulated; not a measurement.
{"formula": "LaHfSn", "space_group": "P4/nmm", "property": "plasma frequency and Fermi velocity", "method": {"name": "r²SCAN", "program": "The DFT code and BoltzTraP2 26.3.1", "known_error": "In our tests on 28 metals, its plasma frequencies missed the measured ones by 13% in the median and were mostly too high, most of all in the magnets Fe and FeSn, at 1.7 and 2.6 times the measured."}, "notes": ["BoltzTraP2 interpolated the bands from 180 irreducible k-points. The sums over the Fermi surface are at 300 K, without spin–orbit coupling. The plasma frequency is Drude's, unscreened. All electrons are taken to have one mean free path λ, which isn't calculated. Correlations that make electrons heavier are left out.", "These are the figures of the magnetic order that is given, and can change much with that order.", "The remaining notes are on the crystal's structure and ground state.", "r²SCAN can give a metal moments that are too large, or that the real one lacks, and can choose the wrong order."], "caution": "The crystal's structure or ground state is in some doubt; see the notes after the results.", "structure": {"origin_choice": 2, "cell": {"a": 4.462, "c": 8.678}, "sites": [["La", "2c", 0.25, 0.25, 0.3487], ["Hf", "2a", 0.75, 0.25, 0], ["Sn", "2c", 0.25, 0.25, 0.761]], "relaxed_in": "r²SCAN", "starting_structure": "a calculated one from the Alexandria database"}, "values": {"plasma_frequency_eV": 2.35, "rms_fermi_velocity_1e5_m_per_s": 3.35, "resistivity_times_mean_free_path_1e-16_ohm_m2": 32.7, "lowest_plasma_frequency_eV": 0.87, "highest_plasma_frequency_eV": 2.81, "resistivity_times_mean_free_path_along_best_axis_1e-16_ohm_m2": 23.3, "resistivity_times_mean_free_path_along_worst_axis_1e-16_ohm_m2": 167, "spin_polarisation_of_current_percent": 31}, "ground_state": {"method": "r²SCAN", "program": "dft", "energy_above_hull_meV_per_atom": 69, "magnetic_order": "ferromagnetic", "kind_of_order_is_decided_in_this_method": false}, "notes_on_the_results": {"notes": ["The plasma frequency is 2.81 eV in the ab plane and 0.87 along c, with a root mean square of 2.35.", "The resistivity times λ is 23.3 × 10⁻¹⁶ Ω m² in the ab plane and 167 along c, with a harmonic mean of 32.7.", "The mean plasma frequency is 1.89 eV for the majority spin and 1.38 eV for the minority spin, which add in squares. In these sums the two spins have 0.28 and 0.26 states per eV and atom, with root-mean-square velocities of 3.77 and 2.84 × 10⁵ m/s. With one relaxation time, the current's spin polarisation is 31%, in favour of the majority spin.", "The remaining notes are on the crystal's structure and ground state.", "The magnetic order is undecided, since the lowest states are too close to rank with confidence."]}, "run_times": {"this_property": ["r²SCAN single point with band energies, 5 runs (12 atoms, 256 k-points, spin-polarised): from 40 s (bands at 40 k-points) to 91 s (bands at 320 k-points) on 16 vCPUs (AMD EPYC), summing to 5.5 min.", "BoltzTraP2, band interpolation and Boltzmann transport, 3 runs (12 atoms, 21 bands): from 4 s (40 irreducible k-points) to 7 s (180 irreducible k-points) on 4 vCPUs (AMD EPYC), summing to 16 s.", "Together these used 89 vCPU-minutes."]}}